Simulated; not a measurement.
{"formula": "FrNiTiOF5", "space_group": "Imma", "property": "refractive index and optical absorption", "method": {"name": "r²SCAN+U by independent particles, moved to HSE06's gap, without excitons, local fields, phonons or spin–orbit coupling", "program": "dft", "known_error": "We have no test on magnets, and in our tests on 54 other crystals with direct gaps over 1.2 eV, it missed the refractive index measured below the gap by 3% on average."}, "notes": ["In a magnet one shift for all transitions is crude, and those within an ion's own shell, which colour many such crystals, are missing.", "The onsets share the error of HSE06's gap. In our tests on 44 magnetic insulators of 3d metals, HSE06 missed the measured gap, mostly an edge of absorption, by 0.7 eV on average, and was usually too wide.", "The remaining notes are on the crystal's structure and ground state.", "Nearly all the compounds of Fr from which the hull is built are copies of like elements' compounds, so a missing competing phase is likelier than usual.", "In our tests on five chlorides and bromides, the gap in r²SCAN with a U was up to 1.5 eV too narrow. We have tested no fluoride, whose gap may be several eV too narrow.", "r²SCAN+U can choose the wrong magnetic order, or give one to a crystal that really has none."], "values": {"refractive_index_at_long_wavelengths": 1.71, "electronic_permittivity": 2.92, "refractive_index_at_589_nm": 1.74, "refractive_index_at_589_nm_by_polarisation": {"along a": 1.93, "along b": 1.64, "along c": 1.65}, "birefringence_at_long_wavelengths": 0.241, "birefringence_at_589_nm": 0.287, "abbe_number": 27, "onset_of_direct_absorption_at_1_per_μm_eV": 4.59, "onset_above_band_gap_eV": 0.03, "onset_of_direct_absorption_at_10_per_μm_eV": 4.81, "direct_absorption_at_589_nm_per_μm": 0, "efficiency_of_an_ideal_solar_cell_0.5_μm_thick_by_direct_absorption_percent": 0.0}, "structure": {"cell": {"a": 7.205, "b": 7.374, "c": 10.466}, "sites": [["Fr", "4e", 0, 0.25, 0.6201], ["Ni", "4a", 0, 0, 0], ["Ti", "4c", 0.25, 0.25, 0.25], ["O", "4e", 0, 0.25, 0.2945], ["F", "4e", 0, 0.25, 0.9294], ["F", "16j", 0.2042, 0.0634, 0.1237]], "relaxed_in": "r²SCAN+U (U = 2.4 eV on Ni and 1.4 eV on Ti)", "starting_structure": "a guess, made by putting other elements into another crystal's structure, with its cell estimated from like compounds, by learned potentials and a fit to DFT's volumes"}, "ground_state": {"method": "r²SCAN+U", "program": "dft", "energy_above_hull_meV_per_atom": 14, "magnetic_order": "antiferromagnetic"}, "notes_on_the_results": {"notes": ["Every transition is moved up by 0.95 eV, which makes the least direct gap 4.59 eV, as in HSE06. The band gap in HSE06 is 4.56 eV, and without phonons nothing is absorbed between the two.", "The transition across r²SCAN+U's least direct gap is weak: its Kane energy 2|p|²/m is 0.18 eV, as a mean over polarisations (0.54 along a, 0.00 along b and 0.00 along c). Several states lie at each end, and the Kane energy is summed over those at one end. The first transition at that point whose mean Kane energy is 1 eV or more lies 0.27 eV higher.", "Some polarisation reaches 1 per μm at 4.59 eV, and at 4.79 eV all of them do, a spread of 0.20 eV. By axis, it is first reached at 4.59 eV along a, 4.75 eV along b and 4.79 eV along c.", "Up to 12 eV, the mean ε₂, smoothed by 0.1 eV, has 5 peaks, of which the lowest in energy and the most prominent are 4.1 at 5.0 eV, 2.1 at 6.0 eV, 1.8 at 7.7 eV and 2.0 at 9.9 eV."]}, "run_times": {"this_property": ["HSE06 single point with band energies (36 atoms, 8 k-points, bands at 1 k-point, spin-polarised): 47 s on 32 vCPUs (Intel Xeon).", "r²SCAN+U single point with independent-particle optics, 2 runs (36 atoms, 72 k-points, spin-polarised): 80 s (1 k-point for the optics, 105 empty bands) and 68 min (155 empty bands, k·p interpolation between the k-points) on 16 vCPUs (Intel Xeon).", "Together these used 19 vCPU-hours."]}}